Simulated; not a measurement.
{"formula": "V2MoO8", "space_group": "Cmm2", "property": "second-order optical susceptibility", "method": {"name": "r²SCAN perturbation theory to third order, for the electrons at low frequency with the ions held, on the structure from r²SCAN+rVV10", "program": "The DFT code, with our own scripts for the figures over directions", "known_error": "In our tests on CdTe, ZnGeP₂, GaAs and ZnO, whose gaps in r²SCAN are under 1.5 eV, the largest entries were 1.2, 1.2, 1.35 and 3.2 times those measured with infrared light (ZnO's by Zu et al., arXiv:2304.14532), and a smaller entry was far rougher."}, "notes": ["The response has local fields but no excitons, and keeps r²SCAN's own gap, which is about 1.2 eV on its k-mesh, though a mesh can miss the band edges.", "d is half of χ⁽²⁾, in Voigt's notation with x, y and z along a, b and c. Symmetry, and Kleinman's at low frequency, gives the entries that aren't listed, and all change sign in the inverted crystal.", "A powder's d is Kurtz and Perry's root mean square over orientations, which ignores phase matching. The largest d is a size, without its sign.", "The remaining notes are on the crystal's structure and ground state.", "A real form can lie above another if it is made at high pressure or temperature. DFT can also misrank two forms, as r²SCAN puts rutile above anatase, and hcp Co above bcc.", "The gap in r²SCAN+rVV10 is typically 20 to 30% too narrow, by our tests."], "caution": "Some of these results are doubtful; see the notes after them.", "structure": {"cell": {"a": 3.64, "b": 19.148, "c": 4.061}, "sites": [["V", "4e", 0, 0.1878, 0], ["Mo", "2a", 0, 0, 0.0236], ["O", "2a", 0, 0, 0.6059], ["O", "2b", 0, 0.5, 0.1215], ["O", "4e", 0, 0.0978, 0.0991], ["O", "4e", 0, 0.1869, 0.6099], ["O", "4e", 0, 0.291, 0.0839]], "relaxed_in": "r²SCAN+rVV10", "starting_structure": "a calculated one from the Materials Project"}, "values": {"powder_d_pm_per_V": 21.4, "largest_d_with_pump_and_harmonic_polarised_alike_pm_per_V": 25.6, "light_polarised_for_that_d": "at θ = 54° from z and φ = 90° from x", "d_pm_per_V": {"d32": 21.6, "d31": 21.1, "d33": 3.27}, "refractive_indices_for_light_polarised": {"along a": 2.577, "along b": 2.649, "along c": 1.972}, "miller_ratio_pm_per_V": 0.187}, "ground_state": {"method": "r²SCAN+rVV10", "program": "dft", "energy_above_hull_meV_per_atom": 44, "magnetic_order": "none"}, "notes_on_the_results": {"notes": ["Miller's ratio is the powder's d over the cube of the mean linear susceptibility. The run bounds its own numerical error at 0.13 pm/V in an entry of d.", "A vibration at Γ is imaginary, at 139i cm⁻¹, so in r²SCAN+rVV10 the crystal would distort, unless zero-point motion or heat holds it. The values are for the structure as it stands.", "The remaining notes are on the crystal's structure and ground state.", "Another structure of this formula, one from the Materials Project in space group Cm, lies 17 meV per atom below the crystal."]}, "run_times": {"this_property": ["r²SCAN DFPT Raman tensors and χ⁽²⁾ with their ground state (11 atoms, 100 k-points, 448-point k-mesh for the field's response in a reduced basis): 41 min on 16 vCPUs (AMD EPYC)."]}}